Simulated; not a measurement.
{"formula": "ScPtSb", "space_group": "F-43m", "property": "orbital make-up of the electronic states", "method": {"name": "r²SCAN, with Löwdin's projections of the states", "program": "our DFT code", "known_error": "In our tests on 61 crystals, our DFT code and VASP agreed within 0.05 eV on a centre and 1 point on a share nine times in ten, but another choice of orbitals often changes a share by 10 to 60% of itself, and typically moves a centre by 0.1 eV, or by 0.3 for an early metal's d and 0.7 for a metal's p."}, "notes": ["Our DFT code projects the states on free atoms' orbitals, made orthogonal by Löwdin's method, and our own script averages over energy, so counts and shares are approximate.", "A shell's centre is the mean energy of the middle 80% of its filled states, over all its element's atoms, and its marks are the means around their 10% and 90% points. Its count includes its share of the bonds, so a formally empty shell has one too.", "Energies are from the valence-band top, and states are counted down to −12 eV, or −17 for Sc 3d, Sb 5s and Sb 5p. A shell may have gaps between its marks, so its centre is a mean and needn't be a level. Weight in a distant band can pull a mark far out, and the centre too.", "The shares of the highest filled and the lowest empty state are means over any states that are degenerate with them. Those within 0.3 eV can differ, since a flatter band nearby can outweigh that state.", "The rest of the states lies in shells that aren't named, such as most elements' outer s, or in no orbital, as between the atoms. Most metals' empty p shells aren't projected on, so their neighbours' counts and shares take in part of that weight.", "The d shell of Sc is wide enough to take in part of the neighbours' states, so its weight in the filled states can be too high.", "These states are calculated without spin–orbit coupling, which would split Pt 5d and Sb 5p.", "The remaining notes are on the crystal's structure and ground state.", "With spin–orbit coupling a gap in r²SCAN is usually too narrow, so it needn't be nearer the real one than the gap without."], "caution": "The crystal's structure or ground state is in some doubt; see the notes after the results.", "values": {"filled_shells": {"Sc 3d": {"electrons_per_atom": 1.8, "centre_eV": -2.68, "lower_mark_eV": -6.5, "upper_mark_eV": -0.7}, "Pt 5d": {"electrons_per_atom": 9.0, "centre_eV": -4.2, "lower_mark_eV": -5.5, "upper_mark_eV": -2.6}, "Sb 5s": {"electrons_per_atom": 1.6, "centre_eV": -10.37, "lower_mark_eV": -11.2, "upper_mark_eV": -5.3}, "Sb 5p": {"electrons_per_atom": 3.7, "centre_eV": -3.82, "lower_mark_eV": -6.2, "upper_mark_eV": -1.3}}, "shares_within_0.3_eV_of_the_valence_band_top_percent": {"Sc 3d": 69, "Sb 5p": 17, "Pt 5d": 4, "the rest": 10}, "shares_within_0.3_eV_of_the_conduction_band_bottom_percent": {"Sc 3d": 54, "Pt 5d": 21, "Sb 5p": 19, "Sb 5s": 1, "the rest": 6}, "shares_of_the_highest_filled_state_percent": {"Sc 3d": 79, "Sb 5p": 9, "Pt 5d": 1, "the rest": 11}, "shares_of_the_lowest_empty_state_percent": {"Sc 3d": 52, "Pt 5d": 23, "Sb 5p": 19, "the rest": 5}}, "structure": {"cell": {"a": 6.352}, "sites": [["Sc", "4a", 0, 0, 0], ["Pt", "4c", 0.25, 0.25, 0.25], ["Sb", "4b", 0.5, 0.5, 0.5]], "relaxed_in": "r²SCAN", "starting_structure": "a calculated one from the Materials Project"}, "ground_state": {"method": "r²SCAN", "program": "our DFT code", "energy_above_hull_meV_per_atom": 0, "magnetic_order": "none"}, "notes_on_the_results": {"notes": ["The remaining notes are on the crystal's structure and ground state.", "Without spin–orbit coupling, a narrow gap in r²SCAN of a compound of Sb, Te, Hg or Tl can be too wide as well as too narrow."]}, "run_times": {"this_property": ["Our DFT code, r²SCAN single point with density of states (3 atoms, 8×8×8 k-mesh, 15×15×15 k-mesh for the density of states): 13 s on 4 vCPUs (Intel Xeon)."]}}